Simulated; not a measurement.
{"formula": "Sc3Zn3O", "space_group": "Fd-3m", "property": "orbital make-up of the electronic states", "method": {"name": "r²SCAN, with Löwdin's projections of the states", "program": "our DFT code", "known_error": "In our tests on 61 crystals, our DFT code and VASP agreed within 0.05 eV on a centre and 1 point on a share nine times in ten, but another choice of orbitals often changes a share by 10 to 60% of itself, and typically moves a centre by 0.1 eV, or by 0.3 for an early metal's d and 0.7 for a metal's p."}, "notes": ["Our DFT code projects the states on free atoms' orbitals, made orthogonal by Löwdin's method, and our own script averages over energy, so counts and shares are approximate.", "A shell's centre is the mean energy of the middle 80% of its filled states, over all its element's atoms, and its marks are the means around their 10% and 90% points. Its count includes its share of the bonds, so a formally empty shell has one too.", "What a shell has below the lowest energy that is counted, as in the 2s bands of N, O and F, is left out, so its count can be short.", "In our tests against measurement (in arXiv:1505.05245 and arXiv:2007.11150), r²SCAN put the d states of Zn and Cd 1.6 to 3.2 eV too high.", "Energies are from the Fermi level, and states are counted down to −12 eV, or −17 for Zn 3d. A shell may have gaps between its marks, so its centre is a mean and needn't be a level. Weight in a distant band can pull a mark far out, and the centre too.", "Densities of states are of both spins, and are converged to about 5%, except beside narrow peaks and in dips. Those at the Fermi level are averaged over about 0.1 eV, so beside a steep edge they take in its tail.", "The rest of the states lies in shells that aren't named, such as most elements' outer s, or in no orbital, as between the atoms. Most metals' empty p shells aren't projected on, so their neighbours' counts and shares take in part of that weight.", "The d shell of Sc is wide enough to take in part of the neighbours' states, so its weight in the filled states and at the Fermi level can be too high."], "structure": {"origin_choice": 2, "cell": {"a": 11.955}, "sites": [["Sc", "48f", 0.4367, 0.125, 0.125], ["Zn", "16c", 0, 0, 0], ["Zn", "32e", 0.2061, 0.2061, 0.2061], ["O", "16d", 0.5, 0.5, 0.5]], "relaxed_in": "r²SCAN", "starting_structure": "a calculated one from the Alexandria database"}, "values": {"filled_shells": {"Sc 3d": {"electrons_per_atom": 2.0, "centre_eV": -2.12, "lower_mark_eV": -6.7, "upper_mark_eV": -0.4}, "Zn 3d": {"electrons_per_atom": 9.9, "centre_eV": -7.54, "lower_mark_eV": -8.1, "upper_mark_eV": -7.1}, "O 2p": {"electrons_per_atom": 5.0, "centre_eV": -6.61, "lower_mark_eV": -7.2, "upper_mark_eV": -5.8}}, "states_at_the_fermi_level_per_eV_per_atom": 0.51, "mean_states_per_eV_per_atom_in_ranges_from_the_fermi_level": {"−1.5 to 0 eV": 0.48, "−0.3 to 0 eV": 0.26, "0 to 0.3 eV": 0.69, "0 to 1.5 eV": 0.64}, "shares_at_the_fermi_level_percent": {"Sc 3d": 83, "Zn 3d": 1, "the rest": 16}, "states_at_the_fermi_level_per_eV_per_atom_of_its_element": {"Sc 3d": 0.99, "Zn 3d": 0.013, "O 2p": 0.014}}, "ground_state": {"method": "r²SCAN", "program": "our DFT code", "energy_above_hull_meV_per_atom": 0, "magnetic_order": "none"}, "notes_on_the_results": {"notes": ["Within 1.5 eV of the Fermi level the density of states, per eV and atom and averaged over about 0.1 eV, is highest (0.99) at +0.85 eV. It stays above half of that from −0.03 to +1.08 eV. Within 1.5 eV of the Fermi level it is lowest (0.18) at −0.25 eV."]}, "run_times": {"this_property": ["Our DFT code, r²SCAN single point with density of states (28 atoms, 5×5×5 k-mesh, 10×10×10 k-mesh for the density of states): 38 s on 16 vCPUs (AMD EPYC)."]}}